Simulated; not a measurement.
{"series": "The ions of CoCl₂₋ₙBrₙ, in the gas", "what_changes": "the number of Cl ligands that Br replaces, n", "about": "These values are gathered from the members' own records, and the series may have further members that aren't given here. A pair of members is compared in the methods that have both. The methods disagree on it if two put it in opposite orders, each by more than any stated margin, and it's otherwise too close to tell if one is within that margin. Signs are counted likewise. A percentage is null where the mean size is within the margin. Agreement between methods doesn't show that they're right.", "quantities": [{"quantity": "the vertical ionisation energy, in eV", "methods_and_checks": ["Single points in PySCF, in a triple-zeta basis with diffuse functions (quadruple zeta for CCSD(T)), on ωB97X-D3(BJ) structures, with a shared spin–orbit shift and, unless the value is vertical, zero-point energy. A member may never have been made. The check that follows covers only the members that are marked as within it. On 24 measured vertical ionisation energies of transition metals' compounds (d⁰ and d¹⁰ halides and oxides, metallocenes and two carbonyls), ωB97M-V is off by a mean of 0.22 eV (2.3%), which passes the limit of 5% that was set beforehand, as do its trends."], "members": [{"member": "CoCl2", "ωB97M-V": 10.92, "PBE0-D3(BJ)": 10.46, "r²SCAN-D4": 10.01, "B2GP-PLYP-D3(BJ)": 10.7, "CCSD(T)": 10.7}, {"member": "CoClBr", "ωB97M-V": 10.65, "PBE0-D3(BJ)": 10.21, "r²SCAN-D4": 9.77, "B2GP-PLYP-D3(BJ)": 10.74, "CCSD(T)": 10.59}, {"member": "CoBr2", "ωB97M-V": 10.51, "PBE0-D3(BJ)": 10.01, "r²SCAN-D4": 9.56, "B2GP-PLYP-D3(BJ)": 10.08, "CCSD(T)": 10.22}], "agreement": {"margin": 0.05, "all methods": {"on_each_member's_sign": {"agree": 3, "disagree": 0}, "on_each_pair's_order": {"agree": 2, "disagree": 0, "too_close_to_tell": 1}}, "PBE0-D3(BJ) against ωB97M-V": {"on_each_member's_sign": {"agree": 3, "disagree": 0}, "on_each_pair's_order": {"agree": 3, "disagree": 0}, "mean_difference": -0.467, "mean_absolute_difference_as_percent_of_the_mean_size": 4.4, "mean_absolute_difference_in_changes_between_members_as_percent_of_their_mean_size": 14.6}, "r²SCAN-D4 against ωB97M-V": {"on_each_member's_sign": {"agree": 3, "disagree": 0}, "on_each_pair's_order": {"agree": 3, "disagree": 0}, "mean_difference": -0.913, "mean_absolute_difference_as_percent_of_the_mean_size": 8.5, "mean_absolute_difference_in_changes_between_members_as_percent_of_their_mean_size": 17.1}, "B2GP-PLYP-D3(BJ) against ωB97M-V": {"on_each_member's_sign": {"agree": 3, "disagree": 0}, "on_each_pair's_order": {"agree": 2, "disagree": 0, "too_close_to_tell": 1}, "mean_difference": -0.187, "mean_absolute_difference_as_percent_of_the_mean_size": 2.3, "mean_absolute_difference_in_changes_between_members_as_percent_of_their_mean_size": 126.8}, "CCSD(T) against ωB97M-V": {"on_each_member's_sign": {"agree": 3, "disagree": 0}, "on_each_pair's_order": {"agree": 3, "disagree": 0}, "mean_difference": -0.19, "mean_absolute_difference_as_percent_of_the_mean_size": 1.8, "mean_absolute_difference_in_changes_between_members_as_percent_of_their_mean_size": 56.1}}}, {"quantity": "the adiabatic ionisation energy, in eV", "methods_and_checks": ["Single points in PySCF, in a triple-zeta basis with diffuse functions (quadruple zeta for CCSD(T)), on ωB97X-D3(BJ) structures, with a shared spin–orbit shift and, unless the value is vertical, zero-point energy. A member may never have been made. Each ion has the lowest form that any start reached. Other isomers weren't searched for, and may lie lower. The check that follows covers only the members that are marked as within it. On 23 measured adiabatic ionisation energies of transition metals' compounds (small oxides, carbonyls, Cp compounds and three monofluorides), ωB97M-V is off by a mean of 0.22 eV (2.9%), which passes the limit of 5% that was set beforehand, as do its trends."], "members": [{"member": "CoCl2", "ωB97M-V": 10.82, "PBE0-D3(BJ)": 10.39, "r²SCAN-D4": 9.96, "B2GP-PLYP-D3(BJ)": 10.62, "CCSD(T)": 10.61}, {"member": "CoClBr", "ωB97M-V": 10.61, "PBE0-D3(BJ)": 10.17, "r²SCAN-D4": 9.73, "B2GP-PLYP-D3(BJ)": 10.71, "CCSD(T)": 10.52}, {"member": "CoBr2", "note": "The triplet of CoBr2⁺ lies too close to its quintet to be sure of its spin.", "ωB97M-V": 10.45, "PBE0-D3(BJ)": 9.96, "r²SCAN-D4": 9.53, "B2GP-PLYP-D3(BJ)": 10.04, "CCSD(T)": 10.18}], "agreement": {"margin": 0.05, "all methods": {"on_each_member's_sign": {"agree": 3, "disagree": 0}, "on_each_pair's_order": {"agree": 2, "disagree": 1}}, "PBE0-D3(BJ) against ωB97M-V": {"on_each_member's_sign": {"agree": 3, "disagree": 0}, "on_each_pair's_order": {"agree": 3, "disagree": 0}, "mean_difference": -0.453, "mean_absolute_difference_as_percent_of_the_mean_size": 4.3, "mean_absolute_difference_in_changes_between_members_as_percent_of_their_mean_size": 16.2}, "r²SCAN-D4 against ωB97M-V": {"on_each_member's_sign": {"agree": 3, "disagree": 0}, "on_each_pair's_order": {"agree": 3, "disagree": 0}, "mean_difference": -0.887, "mean_absolute_difference_as_percent_of_the_mean_size": 8.3, "mean_absolute_difference_in_changes_between_members_as_percent_of_their_mean_size": 16.2}, "B2GP-PLYP-D3(BJ) against ωB97M-V": {"on_each_member's_sign": {"agree": 3, "disagree": 0}, "on_each_pair's_order": {"agree": 2, "disagree": 1}, "mean_difference": -0.17, "mean_absolute_difference_as_percent_of_the_mean_size": 2.2, "mean_absolute_difference_in_changes_between_members_as_percent_of_their_mean_size": 137.8}, "CCSD(T) against ωB97M-V": {"on_each_member's_sign": {"agree": 3, "disagree": 0}, "on_each_pair's_order": {"agree": 3, "disagree": 0}, "mean_difference": -0.19, "mean_absolute_difference_as_percent_of_the_mean_size": 1.8, "mean_absolute_difference_in_changes_between_members_as_percent_of_their_mean_size": 48.6}}}, {"quantity": "the adiabatic electron affinity, in eV", "methods_and_checks": ["Single points in PySCF, in a triple-zeta basis with diffuse functions (quadruple zeta for CCSD(T)), on ωB97X-D3(BJ) structures, with a shared spin–orbit shift and, unless the value is vertical, zero-point energy. A member may never have been made. Each ion has the lowest form that any start reached. Other isomers weren't searched for, and may lie lower. The check that follows covers only the members that are marked as within it. On 36 measured adiabatic electron affinities of transition metals' compounds (mostly oxides and carbonyls, with only two halides), ωB97M-V is off by a mean of 0.20 eV (9.8%), which passes the limit of 12% that was set beforehand, as do its trends."], "members": [{"member": "CoCl2", "note": "In the reference determinant of B2GP-PLYP-D3(BJ), CoCl2⁻ is a mixture of spins (⟨S²⟩ is 2.17, against 2.00 for a pure triplet), which makes B2GP-PLYP-D3(BJ) less sure.", "ωB97M-V": 2.53, "PBE0-D3(BJ)": 2.42, "r²SCAN-D4": 2.52, "B2GP-PLYP-D3(BJ)": 2.69, "CCSD(T)": 2.48}, {"member": "CoClBr", "ωB97M-V": 2.6, "PBE0-D3(BJ)": 2.48, "r²SCAN-D4": 2.57, "B2GP-PLYP-D3(BJ)": 2.81, "CCSD(T)": 2.55}, {"member": "CoBr2", "ωB97M-V": 2.67, "PBE0-D3(BJ)": 2.54, "r²SCAN-D4": 2.61, "B2GP-PLYP-D3(BJ)": 2.91, "CCSD(T)": 2.62}], "agreement": {"margin": 0.05, "all methods": {"on_each_member's_sign": {"agree": 3, "disagree": 0}, "on_each_pair's_order": {"agree": 1, "disagree": 0, "too_close_to_tell": 2}}, "PBE0-D3(BJ) against ωB97M-V": {"on_each_member's_sign": {"agree": 3, "disagree": 0}, "on_each_pair's_order": {"agree": 3, "disagree": 0}, "mean_difference": -0.12, "mean_absolute_difference_as_percent_of_the_mean_size": 4.6, "mean_absolute_difference_in_changes_between_members_as_percent_of_their_mean_size": 14.3}, "r²SCAN-D4 against ωB97M-V": {"on_each_member's_sign": {"agree": 3, "disagree": 0}, "on_each_pair's_order": {"agree": 1, "disagree": 0, "too_close_to_tell": 2}, "mean_difference": -0.0333, "mean_absolute_difference_as_percent_of_the_mean_size": 1.3, "mean_absolute_difference_in_changes_between_members_as_percent_of_their_mean_size": 35.7}, "B2GP-PLYP-D3(BJ) against ωB97M-V": {"on_each_member's_sign": {"agree": 3, "disagree": 0}, "on_each_pair's_order": {"agree": 3, "disagree": 0}, "mean_difference": 0.203, "mean_absolute_difference_as_percent_of_the_mean_size": 7.8, "mean_absolute_difference_in_changes_between_members_as_percent_of_their_mean_size": 57.1}, "CCSD(T) against ωB97M-V": {"on_each_member's_sign": {"agree": 3, "disagree": 0}, "on_each_pair's_order": {"agree": 3, "disagree": 0}, "mean_difference": -0.05, "mean_absolute_difference_as_percent_of_the_mean_size": 1.9, "mean_absolute_difference_in_changes_between_members_as_percent_of_their_mean_size": 0.0}}}, {"quantity": "the peak of the total cross section for ionisation by electrons, in Å²", "methods_and_checks": ["The binary-encounter-Bethe (BEB) model, on PySCF's Hartree–Fock orbitals with its threshold moved to DFT's ionisation energy, or on G₀W₀'s levels from ωB97X-D3(BJ). Both have core potentials beyond Ne. On 1 measured peak cross section of a transition metal's compound, BEB on Hartree–Fock's levels is off by 0.30 Å² (2.0%), but that is too few to judge."], "members": [{"member": "CoCl2", "BEB on Hartree–Fock's levels": 8.89, "BEB on G₀W₀'s levels": 9.72}, {"member": "CoClBr", "BEB on Hartree–Fock's levels": 9.75, "BEB on G₀W₀'s levels": 10.4}, {"member": "CoBr2", "BEB on Hartree–Fock's levels": 10.6, "BEB on G₀W₀'s levels": 11.3}], "agreement": {"BEB on G₀W₀'s levels against BEB on Hartree–Fock's levels": {"on_each_member's_sign": {"agree": 3, "disagree": 0}, "on_each_pair's_order": {"agree": 3, "disagree": 0}, "mean_difference": 0.727, "mean_absolute_difference_as_percent_of_the_mean_size": 7.5, "mean_absolute_difference_in_changes_between_members_as_percent_of_their_mean_size": 10.5}}}, {"quantity": "the mean static electronic polarisability, in Å³", "methods_and_checks": ["ωB97M-V without its VV10 term, in PySCF, with all electrons in x2c-TZVPPall and diffuse functions. The polarisability is the electronic part alone, from the dipole in small static fields. The check that follows covers only the members that are marked as within it. On 16 measured polarisabilities (of hydrides, halides, three metallocenes and OsO4), ωB97M-V is off by a mean of 0.31 Å³ (3.6%), which passes the limit of 6% that was set beforehand, as do its trends."], "members": [{"member": "CoCl2", "ωB97M-V": 8.24}, {"member": "CoClBr", "ωB97M-V": 9.48}, {"member": "CoBr2", "ωB97M-V": 10.8}]}]}